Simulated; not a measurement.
{"formula": "RbCeBeSe4", "space_group": "P2_1/m", "property": "band gap", "method": {"name": "HSE06, without phonons or spin–orbit coupling", "program": "dft", "known_error": "In our tests HSE06 left no gap in two magnets that are measured to have one of about 1 eV or more."}, "notes": ["The calculation keeps the crystal's symmetry, so it could miss a gap that needs orbitals or charges to order, or atoms to pair.", "The remaining notes are on the crystal's structure and ground state.", "r²SCAN leaves the 4f electron of trivalent Ce at the Fermi level, which can make an insulator a metal. A partly filled 4f shell has several states in r²SCAN, and a calculation can end in one that is up to 0.1 eV per atom above the lowest."], "caution": "The crystal's structure or ground state is in some doubt; see the notes after the results.", "structure": {"cell": {"a": 7.071, "b": 5.736, "c": 9.511, "beta": 105.18}, "sites": [["Rb", "2e", 0.2488, 0.25, 0.4547], ["Ce", "2e", 0.2351, 0.25, 0.9432], ["Be", "2e", 0.7612, 0.25, 0.8304], ["Se", "2e", 0.9026, 0.25, 0.0677], ["Se", "2e", 0.9444, 0.25, 0.6808], ["Se", "4f", 0.4971, 0.0037, 0.2098]], "relaxed_in": "r²SCAN+rVV10", "starting_structure": "a calculated one from the Alexandria database"}, "values": {"band_gap_eV": 0.0}, "ground_state": {"method": "r²SCAN+rVV10", "program": "dft", "energy_above_hull_meV_per_atom": 59, "band_gap_eV": 0.0, "magnetic_order": "ferromagnetic", "kind_of_order_is_decided_in_this_method": false}, "notes_on_the_results": {"notes": ["Neither spin has a gap at the Fermi level in HSE06.", "The remaining notes are on the crystal's structure and ground state.", "The magnetic order is undecided, since the lowest states are too close to rank with confidence. DFT often gives a metal weak moments that the real one lacks, so this one's may not be real."]}, "run_times": {"this_property": ["HSE06 single point with band energies (14 atoms, 50 k-points, bands at 12 k-points, spin-polarised): 29 min on 16 vCPUs (Intel Xeon).", "PBEsol+U single point, 2 runs (14 atoms, 8 k-points, spin-polarised): 34 to 50 s each on 4 vCPUs (Intel Xeon).", "PBEsol+U search for the lowest filling of the orbitals (14 atoms, 8 k-points, spin-polarised, light settings): 96 s on 4 vCPUs (Intel Xeon).", "HSE06 single point with band energies, with its SCF unconverged, 2 runs (14 atoms, 50 k-points, bands at 12 k-points, spin-polarised): 5.3 to 8.8 min each on 32 vCPUs (Intel Xeon).", "Together these used 15 vCPU-hours."]}}